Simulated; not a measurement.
{"formula": "Na2LiCdBr5", "space_group": "Cmc2_1", "property": "band gap", "method": {"name": "HSE06, without phonons or spin–orbit coupling, but for the values that name the coupling", "program": "dft"}, "notes": ["Coordinates of k are in the reciprocal axes of the conventional cell."], "caution": "The crystal's structure or ground state is in some doubt; see the notes after the results.", "values": {"band_gap_eV": 4.12, "gap_type": "indirect", "valence_top_at": "zone-boundary point k = (0, 1, 0)", "conduction_bottom_at": "Γ", "least_direct_gap_eV": 4.27, "least_direct_gap_at": "Γ", "band_gap_with_spin_orbit_eV": 4.05}, "structure": {"cell": {"a": 4.056, "b": 17.202, "c": 13.589}, "sites": [["Na", "4a", 0, 0.086, 0], ["Na", "4a", 0, 0.1232, 0.3368], ["Li", "4a", 0, 0.4387, 0.2232], ["Cd", "4a", 0, 0.2223, 0.6237], ["Br", "4a", 0, 0.0633, 0.6162], ["Br", "4a", 0, 0.2672, 0.9819], ["Br", "4a", 0, 0.2913, 0.2658], ["Br", "4a", 0, 0.3778, 0.6549], ["Br", "4a", 0, 0.5003, 0.386]], "relaxed_in": "r²SCAN+rVV10", "starting_structure": "a calculated one from the Alexandria database"}, "ground_state": {"method": "r²SCAN+rVV10", "program": "dft", "energy_above_hull_meV_per_atom": 37, "band_gap_eV": 3.53, "magnetic_order": "none"}, "notes_on_the_results": {"notes": ["The gap with spin–orbit coupling is HSE06's, less the 0.07 eV that the coupling takes from the gap in r²SCAN on this structure.", "The remaining notes are on the crystal's structure and ground state.", "The crystal's relaxation moved far from the starting structure."], "on_the_method": {"known_error": "In our tests on ten ionic halides to which it gave 4 to 6 eV, HSE06 was 1.1 to 2.6 eV narrower than the measured band gap."}}, "run_times": {"this_property": ["HSE06 single point with band energies (18 atoms, 12 k-points, bands at 4 k-points): 42 s on 16 vCPUs (Intel Xeon).", "r²SCAN single point, 2 runs (18 atoms): 14 s (24 k-points) and 29 s (96 k-points) on 4 vCPUs (Intel Xeon).", "r²SCAN single point with band energies, 2 runs (18 atoms, 24 k-points): 12 s (bands at 22 k-points) and 15 s (bands at 52 k-points) on 16 vCPUs (Intel Xeon).", "r²SCAN+SOC single point with band energies (18 atoms, 24 k-points, with a search for the band edges over many further k-points): 92 s on 16 vCPUs (Intel Xeon).", "Together these used 46 vCPU-minutes.", "Of these, the runs added for a study of the band edges with spin–orbit coupling (methods run: r²SCAN, r²SCAN+SOC) used 35 vCPU-minutes.", "A calculation may also rest on runs that weren't added for it."]}}